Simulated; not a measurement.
{"formula": "TeO2", "space_group": "P4_12_12", "property": "a dopant's or impurity's charge states, levels and formation energy", "of": {"defect": "Al on Te's site"}, "series": ["Guests on Te's site in TeO2 (P4_12_12)", "Al on Te's site in different crystals"], "results": {"r²SCAN": {"method": {"name": "r²SCAN supercell at one k-point, searched from several starting structures in PBEsol, corrected for its size, and set against HSE06's band edges, with the energies of the states that are stable or nearly so from a larger supercell of 96 atoms", "program": "VASP 6.6.1 for the supercells and the alignment of the band edges, and our DFT code for the host's permittivities, gap in HSE06 and competing phases, with our own scripts for the search, the relaxations and the size correction", "known_error": "As it's run here, against 16 measured levels of s and p elements on a site (12 in Si or Ge), this method was 0.09 eV off on average, or 7% of the gap (34% at worst), where guessing mid-gap is 31% off. That passed our mark. It gave no value for 2 more. The tests of the method as it's run here weren't blind: the calculation, and our rules for which values count, were refined after results on those cases had been seen, though nothing was fitted to them. Formation energies were checked only for 8 interstitial 3d metals in Si, and were 0.43 eV (16%) from measured ones on average, and mostly too low.", "formation_energies": "They are VASP's, all lowered by 0.02 eV, which is our DFT code's difference from it on single points at a charge of −1, each with its own elements. That is because VASP's PAW files here are lighter."}, "values": {"host_band_gap_in_HSE06_eV": 4.17, "stable_charges": [-1, -3], "further_charges_may_be_stable": true, "transition_levels": [{"charges": "-1/-3", "above_valence_band_eV": 3.12, "below_conduction_band_eV": 1.05}], "formation_energy_with_fermi_level_at_valence_band_top_eV": {"-1": 3.62, "-3": 9.86}, "formation_energy_with_fermi_level_in_mid_gap_eV": 1.54, "growth_for_these_energies": {"favours_the_defect": "most", "chemical_potentials_from_elements_at_0_K_eV": {"Al": -6.92, "Te": -0.97}, "in_equilibrium_with": ["solid Al₂TeO₆ (structure by analogy)"]}}, "bader_charges": {"method": "Bader's partition of r²SCAN's density in our DFT code, on VASP's structures and spins, in units of e. They are usually much smaller than formal charges.", "by_the_cell's_charge": {"−1": {"guest": 2.59, "atom_that_it_replaces": 2.48, "nearest_neighbours": [{"element": "O", "count": 4, "mean_charge": -1.42, "in_the_perfect_crystal": -1.24}]}, "−3": {"guest": 2.6, "atom_that_it_replaces": 2.48, "nearest_neighbours": [{"element": "O", "count": 5, "mean_charge": -1.4, "in_the_perfect_crystal": -1.24}]}}}, "second_code": {"method": "Our DFT code repeated the stable states in r²SCAN as single points on VASP's structures and spins, with its own PAW files and its own energies of the elements. It then searched each for a lower electronic state, with the spin free and the atoms held. The structures, the band edges, any change in a larger supercell and any hydrogen-like estimate are taken from the first calculation, so those aren't checked.", "levels_above_valence_band": {"(−1/−3)": {"VASP_eV": 3.12, "dft_eV": 3.13, "difference_as_percent_of_the_gap": 0.3}}, "formation_energy_from_the_elements_in_mid_gap": {"VASP_eV": -4.39, "dft_eV": -4.42, "difference_as_percent": -0.5}, "search_by_charge": {"−1": "It found no state more than 0.05 eV lower.", "−3": "It found no state more than 0.05 eV lower."}}}, "HSE06": {"method": {"name": "HSE06 supercell at one k-point, with the atoms relaxed from where r²SCAN left them after a search in PBEsol, and corrected for its size, with r²SCAN's changes of energy in a larger supercell of 96 atoms", "program": "Our DFT code, after the semilocal runs in VASP 6.6.1, with our own scripts for the search, the relaxations and the size correction", "known_error": "As it's run here, against 18 measured levels of s and p elements on a site (13 in Si or Ge), this method was 0.08 eV off on average, or 9% of the gap (36% at worst), and mostly too high, where guessing mid-gap is 32% off. That passed our mark. The tests of the method as it's run here weren't blind: the calculation, and our rules for which values count, were refined after results on those cases had been seen, though nothing was fitted to them."}, "values": {"host_band_gap_eV": 4.2, "stable_charges": null, "transition_levels": [{"charges": "0/-1", "above_valence_band_eV": null, "below_conduction_band_eV": null}, {"charges": "-1/-3", "above_valence_band_eV": 3.1, "below_conduction_band_eV": 1.1}]}}, "DD-RSH-CAM": {"method": {"name": "DD-RSH-CAM supercell at one k-point, with the atoms relaxed from where r²SCAN left them after a search in PBEsol, and corrected for its size, with r²SCAN's changes of energy in a larger supercell of 96 atoms", "program": "Our DFT code, after the semilocal runs in VASP 6.6.1, with our own scripts for the search, the relaxations and the size correction", "known_error": "As it's run here, against 16 measured levels of s and p elements on a site (13 in Si or Ge), this method was 0.10 eV off on average, or 10% of the gap (42% at worst), and mostly too high, where guessing mid-gap is 31% off. That passed our mark. It gave no value for 2 more. The tests of the method as it's run here weren't blind: the calculation, and our rules for which values count, were refined after results on those cases had been seen, though nothing was fitted to them."}, "values": {"host_band_gap_eV": 4.97, "stable_charges": null, "transition_levels": [{"charges": "0/-1", "above_valence_band_eV": null, "below_conduction_band_eV": null}, {"charges": "-1/-3", "above_valence_band_eV": 3.57, "below_conduction_band_eV": 1.4}]}}}, "agreement": "This defect has no settled list of stable charges in HSE06 or DD-RSH-CAM, so the functionals aren't compared on those, or on whether it has donor or acceptor levels. The one level that can be compared is (−1/−3): r²SCAN, HSE06 and DD-RSH-CAM put it 75%, 74% and 72% of the way up their gaps, and differ by 3% of the gap. Levels that aren't settled in HSE06 and DD-RSH-CAM are left out of this comparison, and may differ more. These results aren't independent: the hybrids start from r²SCAN's structures and spins, or from each other's, and try no other charge, and r²SCAN takes HSE06's band edges.", "formation_energy_from_the_elements_in_mid_gap": {"about": "The guest comes from its element at 0 K, and any atom that it replaces returns to its own, so no compound limits their chemical potentials. The Fermi level is in the middle of HSE06's gap, and each method has its own lowest charge there. The elements have r²SCAN's structures and magnetic orders in each method, but for weak moments and moves worth under 0.05 eV, and any change that r²SCAN found in a larger supercell is added in each. Unless it's noted otherwise, the r²SCAN and rev-vdW-DF2 values are VASP's, shifted by our DFT code's difference from it on single points in r²SCAN. The HSE06 value comes from the same code and supercells as its levels, with no dispersion forces. The rev-vdW-DF2 value comes from single points in VASP on r²SCAN's structures and spins, at each charge within 0.5 eV of the lowest in r²SCAN. HSE06's and rev-vdW-DF2's formation energies haven't been checked against measurements.", "r²SCAN": {"program": "VASP, shifted towards our DFT code", "charge": -1, "energy_eV": -4.42}, "HSE06": {"program": "our DFT code", "charge": -1, "energy_eV": -4.52, "by_charge_with_fermi_level_at_valence_band_top_eV": {"−1": -2.42, "−3": 3.77}}, "rev-vdW-DF2": {"program": "VASP, shifted towards our DFT code", "charge": -1, "energy_eV": -4.05}, "agreement": {"on_the_sign": "they agree", "spread_eV": 0.47, "spread_as_percent_of_the_mean_size": 11}}, "explaining_quantities": {"about": "These are for the first supercell, and the charges that came out stable, except those whose energy is only an estimate. Each functional relaxes from the last one's structure, and stops once it's predicted to gain under 8 meV more (16 in r²SCAN, after its first step), so distances may be a few hundredths of an Å off its own minimum, or still the last one's. One k-point can split bonds that should be equal, by as much as 6% for a soft centre in a narrow gap, and so a splitting of that size doesn't show a real distortion. A guest's move off its site may be false too. Orbitals are Kohn–Sham ones at the supercell's one k-point, which misses the band edges, and count from that functional's own valence-band top with no correction for the cell's charge, so they aren't transition levels. The nearest atoms needn't all be bonded.", "host_band_edges_on_r²SCAN's_structure_with_the_mean_potentials_aligned": {"r²SCAN": {"valence_band_top_eV": 0.0, "conduction_band_bottom_eV": 3.41}, "HSE06": {"valence_band_top_eV": -0.56, "conduction_band_bottom_eV": 3.61}}, "host_static_permittivity_in_r²SCAN_principal_values": [19.5, 19.5, 24.2], "r²SCAN": {"moments_and_shares": "within VASP's atomic spheres", "nearest_atoms_of_the_replaced_atom_Å": {"O": [1.88, 1.88, 2.12, 2.12]}, "by_charge": {"-1": {"nearest_atoms_Å": {"O": [1.74, 1.74, 1.82, 1.83]}, "guest_off_its_site_Å": 0.5, "largest_move_of_a_host_atom_Å": 0.49, "the_cell's_moment_μB": 0, "highest_filled_orbital": {"eV": -0.05, "percent_on_the_guest": 0}, "lowest_empty_orbital": {"eV": 3.44, "percent_on_the_guest": 0}}, "-3": {"nearest_atoms_Å": {"O": [1.77, 1.79, 1.8, 1.94, 1.98]}, "guest_off_its_site_Å": 0.32, "largest_move_of_a_host_atom_Å": 1.48, "the_cell's_moment_μB": 0, "highest_filled_orbital": {"eV": 1.08, "percent_on_the_guest": 0}, "lowest_empty_orbital": {"eV": 3.25, "percent_on_the_guest": 0}}}}, "HSE06": {"moments_and_shares": "Hirshfeld's and Voronoi's, in our DFT code", "nearest_atoms_of_the_replaced_atom_Å": {"O": [1.87, 1.87, 2.11, 2.11]}, "by_charge": {"-1": {"is_settled": false, "nearest_atoms_Å": {"O": [1.73, 1.73, 1.82, 1.82]}, "guest_off_its_site_Å": 0.48, "largest_move_of_a_host_atom_Å": 0.49, "the_cell's_moment_μB": 0, "highest_filled_orbital": {"eV": -0.11, "percent_on_the_guest": 0}, "lowest_empty_orbital": {"eV": 4.28, "percent_on_the_guest": 0}}, "-3": {"is_settled": false, "nearest_atoms_Å": {"O": [1.76, 1.8, 1.8, 1.94, 1.98]}, "guest_off_its_site_Å": 0.31, "largest_move_of_a_host_atom_Å": 1.48, "the_cell's_moment_μB": 0, "highest_filled_orbital": {"eV": 1.22, "percent_on_the_guest": 0}, "lowest_empty_orbital": {"eV": 4.07, "percent_on_the_guest": 0}}}}, "DD-RSH-CAM": {"moments_and_shares": "Hirshfeld's and Voronoi's, in our DFT code", "nearest_atoms_of_the_replaced_atom_Å": {"O": [1.85, 1.85, 2.09, 2.09]}, "by_charge": {"-1": {"is_settled": false, "nearest_atoms_Å": {"O": [1.73, 1.73, 1.79, 1.79]}, "guest_off_its_site_Å": 0.47, "largest_move_of_a_host_atom_Å": 0.52, "the_cell's_moment_μB": 0, "highest_filled_orbital": {"eV": -0.19, "percent_on_the_guest": 0}, "lowest_empty_orbital": {"eV": 5.03, "percent_on_the_guest": 1}}, "-3": {"is_settled": false, "nearest_atoms_Å": {"O": [1.75, 1.77, 1.79, 1.93, 1.96]}, "guest_off_its_site_Å": 0.31, "largest_move_of_a_host_atom_Å": 1.55, "the_cell's_moment_μB": 0, "highest_filled_orbital": {"eV": 1.18, "percent_on_the_guest": 0}, "lowest_empty_orbital": {"eV": 4.81, "percent_on_the_guest": 0}}}}}, "structure": {"host": {"relaxed_in": "r²SCAN", "relaxed_by": "our DFT code", "cell": {"a": 4.844, "c": 7.703}, "sites": [["Te", "4a", 0.0299, 0.0299, 0], ["O", "8b", 0.1388, 0.2619, 0.1841]], "starting_structure": "a measured one from the Crystallography Open Database"}, "defect_in_r²SCAN": {"supercell_vectors_Å": [[-9.689, 0.0, 0.0], [0.0, -9.689, 0.0], [-4.844, -4.844, 7.703]], "the_16_nearest_atoms_from_the_guest_by_charge_Å": {"-1": [["O", 0.27, 0.88, 1.48], ["O", 0.88, 0.27, -1.47], ["O", -1.59, 0.75, -0.5], ["O", 0.75, -1.59, 0.5], ["O", -1.12, -1.83, -2.47], ["O", -1.84, -1.12, 2.47], ["Te", 1.74, 2.05, 1.94], ["Te", 2.05, 1.74, -1.93], ["O", 1.23, 3.23, 0.53], ["O", 3.23, 1.24, -0.52], ["Te", 1.57, -2.67, 1.8], ["Te", -2.67, 1.57, -1.8], ["Te", -0.62, -0.64, -3.85], ["Te", -0.64, -0.61, 3.85], ["O", 2.99, -1.13, 2.43], ["O", -1.14, 2.99, -2.43]], "-3": [["O", 0.43, 1.11, 1.31], ["O", -1.35, -0.84, 0.84], ["O", 0.95, 0.32, -1.5], ["O", 1.26, -1.41, 0.42], ["O", -1.39, 1.23, -0.69], ["O", -0.92, -1.77, -2.68], ["Te", 1.93, 2.15, 1.77], ["Te", 2.16, 1.76, -2.0], ["O", 3.27, 1.33, -0.53], ["Te", 1.94, -2.59, 1.69], ["Te", -2.42, -2.21, 1.62], ["Te", -2.47, 1.85, -2.06], ["O", 1.47, 3.41, 0.4], ["O", -1.44, -3.5, -0.67], ["Te", -0.6, -0.8, 3.73], ["Te", -2.77, 2.13, 1.75]]}}}, "notes": {"on all the methods": ["Charges from −1 to −3 were calculated, in a supercell of 48 atoms whose images lie 9.7 Å apart. There, at one mean-value k-point, away from Γ, VASP relaxed 28 defect structures with PBEsol, and then, with r²SCAN, the best at each charge that the defect held. A relaxation stops, often at its first step in the second functional, once it is predicted to gain under 4 meV more in the first or 8 meV in the second (16 after its first step), and that gain is counted. One that runs out of steps may have up to 50 meV left. The size correction (after Kumagai and Oba) uses a static permittivity of 19 to 24 by axis. Of the structures in PBEsol, 16 began from random distortions, at charges of −1 and −3, and two of these came to no usable end. Where PBEsol left other forms near the best there, the lowest few were relaxed in r²SCAN too. Last, one in PBEsol began from the best structure of a nearby charge. That stage, with its finds carried to nearby charges, lowered the first supercell's own state by 1.02 eV at −3. Since the first supercell's size can decide between close structures, one more of them, at a charge of −3, was relaxed in r²SCAN in a larger one too. No clearly lower state came of that.", "Only the nearest neighbours are listed, so longer bonds may be left out.", "Every value leaves out spin–orbit coupling, which in r²SCAN narrows the host's gap by 0.09 eV (3%).", "The host was relaxed with its symmetry kept. On a coarser k-mesh that both codes took, VASP's gap with the supercell's PAW files differs from our DFT code's in HSE06 by +0.014 eV (+0.3%), and in DD-RSH-CAM by −0.061 eV (−1.2%). The conduction-band bottom is set by our DFT code's gap, so depths below it from VASP's cells would change by as much against VASP's own.", "DD-RSH-CAM's share of exact exchange comes from the electronic permittivity in r²SCAN, and wasn't made self-consistent. Fitted to the screening in the random-phase approximation on r²SCAN's bands, its inverse range is 1.34 Å⁻¹.", "The search can still miss a lower structure. In 91 settled defects of a random sample, twelve further random starting structures at each charge that they held lowered the least energy at some Fermi level by over 0.1 eV in 11, in r²SCAN's first supercell. The median of those falls was 0.4 eV (17% of the gap), and the largest 1.9 eV. Counting unstable charges too, 27 of 424 states fell by over 0.1 eV. This record's values include no such further random structures.", "To scale any error here, 0.1 eV is 2.4% of this crystal's gap in HSE06. The tests and other runs of ours that the methods' notes cite mostly used earlier builds of the programs."], "on r²SCAN": ["Aligned by the mean electrostatic potential, HSE06's valence-band top lies 0.56 eV below r²SCAN's, and its conduction-band bottom 0.20 eV above r²SCAN's, whose gap is 3.41 eV with the supercell's settings. Unless it is said below, a deep level stays put while those edges move, so its depth changes by that edge's shift.", "With r²SCAN, VASP also relaxed the states that are stable or nearly so in a larger supercell, of 96 atoms whose images lie 12.4 Å apart, and corrected them likewise. That changed their energies by 0.00 eV at −1 and +0.29 eV at −3. The results include those changes, while the structures are the first cell's. Any other charge takes the change of the nearest one that was repeated. Counting from the valence-band top, the first cell alone gave (0/−1) not settled; (−1/−3) at 2.97 eV. A still larger cell might move (−1/−3) by up to as much again, either way.", "The level (−1/−3) takes more than one electron at once (negative U), and there the charge −2 lies 0.71 eV higher with its hole self-trapped (and its self-interaction taken out). It isn't known whether the defect can turn positive.", "At a charge of −3, it has 5 O at 1.77 to 1.98 Å, where Te had 4 O at 1.88 to 2.13 Å, and lies 0.3 Å off the site, and one O atom has moved 1.5 Å towards the defect's site. At a charge of −1, it has 4 O at 1.74 to 1.83 Å, where Te had 4 O at 1.88 to 2.13 Å, and lies 0.5 Å off the site.", "The search stops at a charge of −3, though the defect may have room for more electrons. So a level may be missing, and the formation energy too high where the Fermi level is high.", "These further numbers aren't settled. The distortion that traps the hole costs 1.14 eV, so that its light would peak at 0.61 eV. With a calculated band mass of 2.3 free-electron masses, a hydrogen-like model would bind the hole at a charge of 0 by roughly 0.072 eV.", "No charge more positive than −1 was calculated. The defect may rearrange again to take more carriers, so which of those are stable isn't known.", "These numbers aren't settled, and are only for information. With the Fermi level at the valence-band top, the formation energy came out at 3.55 eV or less at a charge of 0. A bound isn't a run's energy, but that of the next charge with a weakly bound carrier added.", "With the Fermi level at the valence-band top, the formation energy is 7.45 eV at a charge of −2. By these runs that charge is never stable.", "O₂ is taken as no richer than at 1000 K and 1 bar, and all else is at 0 K. With the Fermi level less than 0.88 eV below the conduction-band bottom its energy is below zero, so it would form until it had pushed the Fermi level back.", "HSE06 often makes so wide a gap too narrow, by a few tenths of an eV or, in the widest, by over 2 eV, so levels may lie further from one edge or both than is given, and one just inside the true gap may be missed. The edges' error also passes into the formation energies of charged states, and of those with a shallow or localised carrier.", "The chemical potentials rest on energies at 0 K in r²SCAN, by our DFT code, of the elements, the host and any competing phases, each relaxed within its symmetry and searched for lower magnetic states in small cells. Those phases were picked from lists of known and predicted crystals by earlier calculations and learned potentials' estimates, so one may have been missed. Unmeasured cells that seem to be only the host with a little of the guest weren't counted.", "The formation energy depends only on the difference between the two chemical potentials, and other pairs may give the same.", "The potentials depend on a compound of which our lists have no measured structure. If it isn't really so stable, the defect would usually cost less.", "Between the charges −1 and −3 this Al's Bader charge changes by only 0.01 e, so the carriers that make that difference probably lie mostly on the host's atoms."], "on HSE06": ["Our DFT code then relaxed the perfect cell and three of the defect's structures in HSE06, on the same lattice. The perfect cell's atoms moved by up to 0.02 Å, which gained 0.09 eV, and the defect's structures were given the same moves beforehand. The valence-band top and the gap of 4.20 eV are HSE06's by our DFT code for the crystal's own cell, whose atoms were relaxed likewise, but on a k-mesh and with its symmetry kept. That widened the gap by 0.03 eV.", "The study in r²SCAN has these doubts. No charge more positive than −1 was calculated. The defect may rearrange again to take more carriers, so which of those are stable isn't known. The hybrid started only from its structures, so a level beside a charge of 0 isn't settled here either.", "At each structure's end our DFT code searched for a lower electronic state, with the net spin free. The atoms were held in that search, so it can miss a state that is lower only once they have moved. For the states that count it found none more than 0.03 eV lower.", "With r²SCAN, VASP also relaxed the states that are stable or nearly so in a larger supercell, of 96 atoms whose images lie 12.4 Å apart, and corrected them likewise. That changed their energies by 0.00 eV at −1 and +0.29 eV at −3. HSE06 wasn't run in that cell, and its energies at those charges are given the same changes. A still larger cell might move a level by up to as much again, either way. Any other charge takes the change of the nearest one that was repeated.", "As the Fermi level rises through the gap, the defect's charge seems to go from 0 to −1, then −3. (0/−1) isn't settled: at a charge of 0, its hole might trap itself in so polar a crystal, and no distortion that would trap it was calculated. (−1/−3) lies 3.10 eV above the valence-band top and 1.10 eV below the conduction-band bottom. It takes more than one electron at once (negative U), and there the charge −2 lies 0.51 eV higher. It isn't known whether the defect can turn positive.", "Counting from the valence-band top, the study from r²SCAN's energies, in HSE06's gap of 4.17 eV on r²SCAN's structure, has (0/−1) not settled; (−1/−3) at 3.12 eV. Not all of that study's levels are settled.", "At a charge of −3, it has 5 O at 1.76 to 1.98 Å, where Te had 4 O at 1.87 to 2.12 Å, and lies 0.3 Å off the site, and one O atom has moved 1.5 Å towards the defect's site. At a charge of −1, it has 4 O at 1.73 to 1.82 Å, where Te had 4 O at 1.87 to 2.12 Å, and lies 0.5 Å off the site.", "The defect's own relaxation in HSE06 gained 0.02 eV at −1, 0.04 eV at −2 and 0.02 eV at −3.", "The search stops at a charge of −3, though the defect may have room for more electrons. So a level may be missing where the Fermi level is high.", "HSE06 often makes so wide a gap too narrow, by a few tenths of an eV or, in the widest, by over 2 eV, so levels may lie further from one edge or both than is given, and one just inside the true gap may be missed."], "on DD-RSH-CAM": ["Our DFT code then relaxed the perfect cell and three of the defect's structures in DD-RSH-CAM, on the same lattice. The perfect cell's atoms moved by up to 0.05 Å, which gained 0.74 eV, and the defect's structures were given the same moves beforehand. The valence-band top and the gap of 4.97 eV are DD-RSH-CAM's by our DFT code for the crystal's own cell, whose atoms were relaxed likewise, but on a k-mesh and with its symmetry kept. That widened the gap by 0.08 eV. DD-RSH-CAM's share of exact exchange falls from 100% at short range to 20% at long range, which is the inverse of the crystal's electronic permittivity, and is half way between at 0.4 Å.", "The study in r²SCAN has these doubts. No charge more positive than −1 was calculated. The defect may rearrange again to take more carriers, so which of those are stable isn't known. The hybrid started only from its structures, so a level beside a charge of 0 isn't settled here either.", "At each structure's end our DFT code searched for a lower electronic state, with the net spin free. The atoms were held in that search, so it can miss a state that is lower only once they have moved. For the states that count it found none more than 0.03 eV lower.", "With r²SCAN, VASP also relaxed the states that are stable or nearly so in a larger supercell, of 96 atoms whose images lie 12.4 Å apart, and corrected them likewise. That changed their energies by 0.00 eV at −1 and +0.29 eV at −3. DD-RSH-CAM wasn't run in that cell, and its energies at those charges are given the same changes. A still larger cell might move a level by up to as much again, either way. Any other charge takes the change of the nearest one that was repeated.", "As the Fermi level rises through the gap, the defect's charge seems to go from 0 to −1, then −3. (0/−1) isn't settled: at a charge of 0, its hole might trap itself in so polar a crystal, and no distortion that would trap it was calculated. (−1/−3) lies 3.57 eV above the valence-band top and 1.40 eV below the conduction-band bottom. It takes more than one electron at once (negative U), and there the charge −2 lies 0.68 eV higher. It isn't known whether the defect can turn positive.", "Counting from the valence-band top, the study from r²SCAN's energies, in HSE06's gap of 4.2 eV, has (0/−1) not settled; (−1/−3) at 3.12 eV. That puts (−1/−3) 1.05 eV below HSE06's conduction-band bottom. Not all of that study's levels are settled.", "At a charge of −3, it has 5 O at 1.75 to 1.96 Å, where Te had 4 O at 1.85 to 2.10 Å, and lies 0.3 Å off the site, and one O atom has moved 1.5 Å towards the defect's site. At a charge of −1, it has 4 O at 1.73 to 1.79 Å, where Te had 4 O at 1.85 to 2.10 Å, and lies 0.5 Å off the site.", "The defect's own relaxation in DD-RSH-CAM gained 0.06 eV at −1, 0.11 eV at −2 and 0.11 eV at −3.", "The search stops at a charge of −3, though the defect may have room for more electrons. So a level may be missing where the Fermi level is high.", "In our tests on oxides of Zn, Cd or main-group metals, DD-RSH-CAM's gap was usually wider than the measured one, in nine of them by 0.7 eV on average. So this gap may be too wide, and levels may lie nearer one edge or both than is given."]}, "run_times": ["HSE06 single point, with a search for lower states, in our DFT code (48 atoms): 451 s on 8 vCPUs (Intel Xeon).", "HSE06 relaxation, with a search for lower states, in our DFT code, 4 runs (48 atoms): 162 to 355 s each on 8 vCPUs (AMD EPYC, Intel Xeon).", "HSE06 band edges of the host in our DFT code (12 atoms): 13 s on 16 vCPUs (AMD EPYC).", "HSE06 relaxation of the host's own cell in our DFT code (12 atoms): 64 s on 8 vCPUs (Intel Xeon).", "HSE06 band edges of the host in our DFT code (12 atoms): 73 s on 8 vCPUs (Intel Xeon).", "DD-RSH-CAM single point, with a search for lower states, in our DFT code (48 atoms): 229 s on 8 vCPUs (AMD EPYC).", "DD-RSH-CAM relaxation, with a search for lower states, in our DFT code, 4 runs (48 atoms): 409 to 1,283 s each on 8 vCPUs (AMD EPYC, Intel Xeon).", "DD-RSH-CAM band edges of the host in our DFT code (12 atoms): 32 s on 16 vCPUs (AMD EPYC).", "DD-RSH-CAM relaxation of the host's own cell in our DFT code (12 atoms): 380 s on 8 vCPUs (Intel Xeon).", "DD-RSH-CAM band edges of the host in our DFT code (12 atoms): 66 s on 8 vCPUs (AMD EPYC).", "HSE06 single point of a reference in our DFT code, 2 runs (1 to 3 atoms): 11 to 43 s each on 8 vCPUs (AMD EPYC).", "r²SCAN single point, with a search for lower states, in our DFT code, 3 runs (48 atoms): 40 to 91 s each on 8 vCPUs (Intel Xeon).", "r²SCAN single point of a reference in our DFT code, 2 runs (1 to 3 atoms): 3 to 10 s each on 8 vCPUs (AMD EPYC)."]}